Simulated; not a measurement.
{"step": "N(CH3)3* → CH3N(CH2)CH3* + H*", "face": "Co(0001)", "about": "Part of a network of reactions for the thermal atomic layer deposition of Co on itself. The slab was cut from the crystal at rev-vdW-DF2's lattice (a = 2.478, c = 4.003 Å), and is 6.0 Å thick, with its lowest 50% of atoms held. It's a magnet in rev-vdW-DF2, with up to 1.7 μB on an atom, and the learned potentials that proposed its structures take no spin. In rev-vdW-DF2's tests of this slab with Cl, CO and an adatom, a finer k-mesh than the energies' moved an energy of adsorption by up to 0.02 eV (1.2%), a wider cell (where the site was the same) by 0.01 eV (0.7%), and more held layers by 0.02 eV (0.9%), where the percentages are of those energies' mean size. r²SCAN+rVV10 makes the clean slab a stronger magnet than rev-vdW-DF2 does (1.80 μB an atom against 1.67), and can stand apart on it: counted from CH₄ and H₂, it puts a C atom 0.67 eV higher, against at most 0.13 on the pure metals without spin.", "method": "Plane-wave PAW DFT in our DFT code. rev-vdW-DF2 made the structures and vibrations, from starts that learned potentials proposed, and r²SCAN+rVV10, optB88-vdW and RPBE are single points on those structures. optB88-vdW is close kin to rev-vdW-DF2, so their agreement shows little, and RPBE has no dispersion, so it binds large fragments too weakly. A star marks what is adsorbed. Each fragment is alone in its cell on a clean face, where a film that grows is crowded and rough. Energies are electronic, with no zero-point energy unless they say so. The slab is Co64, with its lowest 32 atoms held, in a cell of 0.85 nm² by 22.5 Å, with a dipole correction. Its k-mesh is 2×2 shifted for structures and 3×3 shifted for energies, which are extrapolated from a Gaussian smearing of 0.2 eV. Each energy had a search for lower electronic states. rev-vdW-DF2's also tested for a magnet, and the other methods have spin only where it found one. Wavenumbers are with the slab held still, so by the reduced mass the stretch of a bond to one of its atoms is too low, by up to about half where that atom is much the lighter. Reactants and products are each at their lowest found, and apart, from runs that aren't among those timed here. Free molecules and solids were relaxed in rev-vdW-DF2 too, in cells and meshes of their own, and each method has one cutoff for them and the slab. Atoms count as bonded within 1.22 times the sum of their covalent radii plus 0.1 Å, and hollows of different stacking aren't told apart.", "search": "The learned potential PET-MAD began 18 scans and 40 guesses with the bonds half made, and refined the lowest, which it also tried at 24 other places. Another learned potential climbed from 32 copies of the lowest tops. DFT tried 2 of the lowest paths, and a lower one may exist. Moves between sites and conformers are taken to be faster than the step. One calculator jumped between all these structures, which is the likely cause of any warning on its trajectory's energy.", "known_errors": ["Against 15 barriers of small molecules on Ru, Rh, Ir and NiAl, derived from measurements (three are those of functionals that match molecular beams, one of them RPBE), the mean absolute error was 0.41 eV (46% of the mean size) in rev-vdW-DF2, 0.50 (55%) in r²SCAN+rVV10, 0.35 (39%) in optB88-vdW and 0.16 (18%) in RPBE. On average rev-vdW-DF2 put the 7 from the gas 0.56 eV (77%) too low, the 5 splittings on the surface 0.29 eV (31%) too low and the 3 recombinations 0.28 eV (22%) too high. In rev-vdW-DF2, 29 differences between them of over 0.2 eV (0.87 on average) were 58% off, and 86% had the right sign. So rev-vdW-DF2 missed our pass mark (0.2 eV and 25%, with differences under 50% off and 85% right in sign). RPBE met it. Trends between faces are barely tested. No measured case had a halogen, a precursor or a large ligand, or was on Mo or a silicide.", "A random 162 steps were searched again on PET-MAD alone, about three times as hard and from another seed. In rev-vdW-DF2 its top was over 0.1 eV lower (about 14% of a typical barrier) in 24, and that much higher in 11. Only 10 of the lower ones were converged saddles that lead to the products, and those were at most 0.5 eV lower.", "As a test of the program alone, VASP made r²SCAN+rVV10 single points on the same structures for 1099 steps of smaller fragments without spin. Its barriers differed from our DFT code's by a mean 0.004 eV (0.6% of their mean size), and by at most 0.03."], "outcome": "The top is a saddle that was converged on DFT's forces, with a negative curvature along its mode. DFT relaxations from its two sides gave the structures before and after it. Those could stop at 0.05 eV/Å, so either may be a shelf and no true minimum.", "top_above_the_reactants_eV": {"rev-vdW-DF2": 0.84, "r²SCAN+rVV10": 0.97, "optB88-vdW": 0.95, "RPBE": 1.06, "range": "0.22 eV, 23% of their mean size (0.13 eV without RPBE)"}, "top_above_the_free_molecule_eV": {"rev-vdW-DF2": -0.18, "r²SCAN+rVV10": -0.24, "optB88-vdW": -0.15, "RPBE": 1.14, "range": "1.38 eV, 323% of their mean size (0.09 eV without RPBE)", "signs": "differ, but only by RPBE's"}, "reaction_energy_eV": {"rev-vdW-DF2": -0.13, "r²SCAN+rVV10": -0.14, "optB88-vdW": 0.03, "RPBE": 0.21, "range": "0.35 eV, 275% of their mean size (0.17 eV without RPBE)", "signs": "differ, but only by RPBE's"}, "rates": {"about": "By transition-state theory, at kT/h over the highest in free energy of the top and the two sides, with no tunnelling, diffusion or count of equivalent paths. Where two fragments meet, a constant is per site, and is to be multiplied by both coverages. The adsorbate's atoms vibrate harmonically on a rigid slab, with imaginary modes and those under 50 cm⁻¹ raised to that, which understates the entropy of what is loosely bound.", "°C": [200, 300, 400], "forward": {"rev-vdW-DF2_zero_point_change_to_the_top_eV": -0.17, "rev-vdW-DF2_prefactor_over_the_top_at_300_°C_per_s": "2.5e+12", "log10_rate_constant_per_s": {"rev-vdW-DF2": [5.3, 6.6, 7.5], "r²SCAN+rVV10": [3.9, 5.4, 6.5], "optB88-vdW": [4.1, 5.6, 6.7], "RPBE": [2.9, 4.6, 5.8], "range": [2.4, 2.0, 1.7], "range_without_RPBE": [1.4, 1.2, 1.0]}}, "backward": {"rev-vdW-DF2_zero_point_change_to_the_top_eV": 0.02, "rev-vdW-DF2_prefactor_over_the_top_at_300_°C_per_s": "1.1e+13", "log10_rate_constant_per_s": {"rev-vdW-DF2": [2.5, 4.4, 5.7], "r²SCAN+rVV10": [1.0, 3.2, 4.7], "optB88-vdW": [3.0, 4.8, 6.1], "RPBE": [3.8, 5.4, 6.6], "range": [2.8, 2.2, 1.9], "range_without_RPBE": [2.0, 1.6, 1.4]}}, "from_the_gas": {"about": "Of an ideal gas that is trapped at every collision, and then either leaves or takes this step, on 15 sites a nm².", "collisions_per_site_and_s_at_10_Pa": [11000.0, 9500.0, 8800.0], "log10_chance_per_collision": {"rev-vdW-DF2": [-1.6, -1.9, -2.2], "r²SCAN+rVV10": [-0.9, -1.4, -1.7], "optB88-vdW": [-1.9, -2.2, -2.4], "RPBE": [-15.5, -13.5, -12.0], "range": [14.6, 12.1, 10.3], "range_without_RPBE": [1.0, 0.8, 0.7]}}}, "in_rev-vdW-DF2": {"apart": {"N(CH3)3*": "N to 1 Co", "CH3N(CH2)CH3*": "C to 3 Co; N to 1 Co", "H*": "H to 3 Co"}, "along_the_path": {"before": {"eV_against_the_top_on_the_structures_mesh": -0.82, "parting_C1–H2_Å": 1.1, "bonded": "N to 1 Co"}, "top": {"eV_against_the_top_on_the_structures_mesh": 0.0, "parting_C1–H2_Å": 1.52, "bonded": "C to 1 Co; H to 1 Co; N to 1 Co"}, "after": {"eV_against_the_top_on_the_structures_mesh": -0.84, "parting_C1–H2_Å": 2.77, "bonded": "C to 2 Co; H to 3 Co; N to 1 Co"}}, "at_the_top": {"bonds_to_the_slab_Å": {"C1–Co(s)": [2.13], "H2–Co(s)": [1.57], "N5–Co(s)": [2.15]}, "own_bonds_Å": {"C1–N5": 1.48, "N5–C6": 1.48, "N5–C10": 1.48}, "bader_charge_e": -0.15, "bader_charges_e": {"C1": 0.12, "N5": -0.94, "C6": 0.29, "C10": 0.29}, "work_function_eV": {"clean": 5.21, "with_it": 3.92}, "d_band_centre_of_the_bonded_atoms_when_clean_eV": -1.39, "moment_of_the_cell_μB": {"clean": 106.89, "with_it": 105.92}, "largest_move_of_a_slab_atom_Å": 0.14, "wavenumbers_cm-1": "1009i 73 101 106 182 198 277 290 354 417 438 480 575 700 808 963 989 1045 1075 1119 1154 1218 1222 1380 1388 1410 1416 1426 1433 1439 1692 2877 2889 2915 2948 2973 2987 3011 3013", "structure_Å": "C1 0.00 0.00 2.18; H2 -1.19 -0.15 1.24; H3 -0.74 0.11 2.99; H4 0.73 0.82 2.26; N5 0.68 -1.31 2.23; C6 1.95 -1.22 2.99; H7 2.46 -2.19 2.96; H8 2.60 -0.47 2.52; H9 1.75 -0.94 4.04; C10 -0.19 -2.31 2.90; H11 0.28 -3.30 2.83; H12 -1.17 -2.35 2.39; H13 -0.35 -2.03 3.96; Co(s) -0.27 0.46 0.11; Co(s) 0.98 -1.70 0.14"}}, "notes": ["No barrier was sought between the gas and its adsorbed state."], "run_times": ["a search for a fragment's poses with the learned potential PET-MAD (77 atoms): 737 s on 16 vCPUs (Intel Xeon).", "a search for a step's saddles with the learned potential PET-MAD (77 atoms): 1,384 s on 16 vCPUs (Intel Xeon).", "rev-vdW-DF2 search for a saddle and its ends in our DFT code, with the learned potential PET-MAD choosing the steps (77 atoms): 4,752 s on 16 vCPUs (Intel Xeon).", "rev-vdW-DF2 relaxation of a slab in our DFT code (64 atoms): 82 s on 16 vCPUs (Intel Xeon).", "rev-vdW-DF2 single point on a slab in our DFT code, with a search for lower electronic states, 3 runs (64 to 77 atoms): 138 to 300 s each on 16 vCPUs (Intel Xeon).", "r²SCAN+rVV10 single point on a slab in our DFT code, with a search for lower electronic states, 2 runs (64 to 77 atoms): 241 to 394 s each on 16 vCPUs (AMD EPYC, Intel Xeon).", "optB88-vdW single point on a slab in our DFT code, with a search for lower electronic states, 2 runs (64 to 77 atoms): 167 to 277 s each on 16 vCPUs (AMD EPYC, Intel Xeon).", "RPBE single point on a slab in our DFT code, with a search for lower electronic states, 2 runs (64 to 77 atoms): 124 to 280 s each on 16 vCPUs (AMD EPYC).", "searches for saddles and their ends with a learned potential, and not DFT (77 atoms): 20 s on one shared H100.", "rev-vdW-DF2 force constants of an adsorbate by finite differences in our DFT code, 3 runs (77 atoms): 467 to 1,428 s each on 16 vCPUs (AMD EPYC, Intel Xeon)."]}